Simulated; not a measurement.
{"formula": "NaSn2(PO4)3", "space_group": "R-3", "property": "dielectric response", "method": {"name": "r²SCAN perturbation theory, at 0 K", "program": "dft", "known_error": "In our tests against measurements, in r²SCAN, electronic permittivities of main-group and closed-shell compounds were typically 4% too high (65 crystals), and static ones under 20 were 4% off (85, mostly measured at room temperature)."}, "notes": ["The indices and the reflectance, at normal incidence, hold well below the gap and above the vibrations, and the polarisability is by Clausius and Mossotti's relation. A single permittivity is a mean over directions, and the single index and the reflectance follow from the mean electronic permittivity. The principal indices are listed lowest first, and the birefringence is their spread.", "Tensors have x along a and y in the plane of a and b, and a Born tensor is that of the atom at its site's listed position, with a row for each direction of the field. An element's sites are numbered in the structure's order.", "The listed frequencies are harmonic, at Γ and transverse, with each degenerate set given once. Stability away from Γ wasn't calculated.", "The values leave out spin–orbit coupling.", "The remaining notes are on the crystal's structure and ground state.", "The gap in r²SCAN is typically 20 to 30% too narrow, by our tests."], "values": {"static_permittivity": 6.94, "electronic_permittivity": 2.66, "ionic_permittivity": 4.28, "refractive_index": 1.63, "principal_refractive_indices": [1.626, 1.632, 1.632], "birefringence": 0.007, "reflectance_below_the_gap": 0.057, "electronic_polarisability_Å3_per_formula_unit": 20.2, "static_permittivity_tensor": [[7.14, 0, 0], [0, 7.14, 0], [0, 0, 6.53]], "electronic_permittivity_tensor": [[2.66, 0, 0], [0, 2.66, 0], [0, 0, 2.64]], "born_charges_e": [{"site": "Na1", "mean": 1.17, "tensor": [[1.12, -0.05, 0], [0.05, 1.12, 0], [0, 0, 1.28]]}, {"site": "Na2", "mean": 1.17, "tensor": [[1.11, -0.01, 0], [0.01, 1.11, 0], [0, 0, 1.3]]}, {"site": "Sn1", "mean": 4.43, "tensor": [[4.42, -0.21, 0], [0.21, 4.42, 0], [0, 0, 4.45]]}, {"site": "Sn2", "mean": 4.37, "tensor": [[4.37, -0.22, 0], [0.22, 4.37, 0], [0, 0, 4.36]]}, {"site": "P", "mean": 3.74, "tensor": [[3.79, 0.18, 0.06], [-0.46, 3.83, -0.04], [0.48, 0.49, 3.61]]}, {"site": "O1", "mean": -1.76, "tensor": [[-1.29, 0.41, -0.54], [0.42, -1.8, 0.91], [-0.5, 0.72, -2.19]]}, {"site": "O2", "mean": -1.79, "tensor": [[-1.86, 0.93, -0.24], [0.95, -2.14, 0.37], [-0.4, 0.59, -1.36]]}, {"site": "O3", "mean": -1.74, "tensor": [[-1.44, 0.39, 0.56], [0.55, -1.69, -0.82], [0.56, -0.7, -2.09]]}, {"site": "O4", "mean": -1.78, "tensor": [[-1.45, 0.68, 0.18], [0.83, -2.55, -0.39], [0.39, -0.59, -1.34]]}], "infrared_active_frequencies_cm-1": [83, 95, 103, 112, 156, 168, 175, 186, 194, 195, 221, 222, 236, 258, 294, 304, 335, 368, 389, 429, 431, 451, 532, 548, 564, 567, 624, 658, 1010, 1034, 1057, 1072, 1078, 1100, 1198, 1217], "permittivity_that_each_adds": [0.13, 0.24, 0.12, 0.0, 0.32, 0.28, 0.0, 0.24, 0.24, 0.39, 0.01, 0.36, 0.24, 0.01, 0.0, 0.05, 0.47, 0.22, 0.13, 0.02, 0.01, 0.0, 0.02, 0.0, 0.03, 0.0, 0.07, 0.01, 0.02, 0.21, 0.06, 0.21, 0.09, 0.02, 0.01, 0.02], "other_optical_frequencies_cm-1": [45, 90, 122, 136, 136, 156, 164, 178, 207, 210, 237, 269, 297, 314, 361, 367, 409, 427, 444, 446, 543, 550, 570, 579, 639, 673, 1011, 1038, 1063, 1073, 1080, 1092, 1111, 1211], "highest_polar_longitudinal_frequency_cm-1": 1262}, "structure": {"cell": {"a": 8.577, "c": 22.447}, "sites": [["Na", "3a", 0, 0, 0], ["Na", "3b", 0, 0, 0.5], ["Sn", "6c", 0, 0, 0.1451], ["Sn", "6c", 0, 0, 0.3531], ["P", "18f", 0.0011, 0.2928, 0.7498], ["O", "18f", 0.0037, 0.8032, 0.1925], ["O", "18f", 0.0131, 0.1872, 0.0862], ["O", "18f", 0.0488, 0.2179, 0.6953], ["O", "18f", 0.0569, 0.2049, 0.4113]], "relaxed_in": "r²SCAN", "starting_structure": "a calculated one from the Materials Project"}, "ground_state": {"method": "r²SCAN", "program": "dft", "energy_above_hull_meV_per_atom": 0, "magnetic_order": "none"}, "notes_on_the_results": {"notes": ["Of the 4.28 that the ions add to the mean permittivity, 0.47 comes from the vibration at 335 cm⁻¹ (kinetic energy 71% O and 22% Sn), 0.39 from that at 195 cm⁻¹ (83% O) and 0.36 from that at 222 cm⁻¹ (73% O and 24% Sn). The lowest vibration that adds 0.1 or more is at 83 cm⁻¹ (49% O and 40% Na), and adds 0.13. The polar vibrations' mean frequency, weighted by what each adds and taken over inverse squares, is 186 cm⁻¹.", "The lowest optical vibration's kinetic energy is 83% O and 14% Sn, and the highest one's 68% O and 32% P.", "The structure's symmetry forbids piezoelectricity."]}, "run_times": {"this_property": ["r²SCAN DFPT Γ-point phonons, permittivity and Born charges with their ground state (36 atoms, 25 k-points, further k-points of its own for the field's response): 60 s on 16 vCPUs (AMD EPYC)."]}}